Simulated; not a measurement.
{"formula": "LaCuH4", "space_group": "P2_1/m", "property": "electric field gradients and quadrupole couplings", "method": {"name": "r²SCAN", "program": "dft", "known_error": "In our tests on 74 crystals, 83 quadrupole couplings of various elements lay typically 10% from the measured ones, and within 25% four times in five, though small ones can be far off."}, "notes": ["The gradients are for atoms at rest. Vzz is the tensor's principal value of largest size. A coupling is the size of eQVzz/h, for the isotope's tabulated quadrupole moment Q (Stone, IAEA, INDC(NDS)-0833, 2021). A site's number counts its element's sites in the structure's order.", "Our tests had no ²H."], "caution": "Some of these results are doubtful; see the notes after them.", "values": {"sites": {"La": {"Vzz_1e21_V_per_m2": -1.84, "asymmetry": 0.87, "isotope": "139La", "quadrupole_coupling_size_MHz": 9.18, "highest_NQR_line_MHz": 1.81}, "Cu": {"Vzz_1e21_V_per_m2": 2.64, "asymmetry": 0.46, "Vzz_axis": "at 17° to the line to its nearest atom, an H", "isotope": "63Cu", "quadrupole_coupling_size_MHz": 14.0, "highest_NQR_line_MHz": 7.26}, "H1": {"Vzz_1e21_V_per_m2": 0.85, "asymmetry": 0.06, "isotope": "2H", "quadrupole_coupling_size_MHz": 0.059, "highest_NQR_line_MHz": 0.045}, "H2": {"Vzz_1e21_V_per_m2": 0.28, "asymmetry": 0.79, "isotope": "2H", "quadrupole_coupling_size_MHz": 0.02, "highest_NQR_line_MHz": 0.019}, "H3": {"Vzz_1e21_V_per_m2": 0.16, "asymmetry": 0.72, "isotope": "2H", "quadrupole_coupling_size_MHz": 0.011, "highest_NQR_line_MHz": 0.01}}}, "structure": {"cell": {"a": 3.987, "b": 4.978, "c": 6.337, "beta": 107.2}, "sites": [["La", "2e", 0.3599, 0.25, 0.7317], ["Cu", "2e", 0.1466, 0.25, 0.1856], ["H", "2a", 0, 0, 0], ["H", "2e", 0.5605, 0.25, 0.1683], ["H", "4f", 0.1906, 0.0043, 0.3828]], "relaxed_in": "r²SCAN", "starting_structure": "a calculated one from the Alexandria database"}, "ground_state": {"method": "r²SCAN", "program": "dft", "energy_above_hull_meV_per_atom": 11, "magnetic_order": "none"}, "notes_on_the_results": {"notes": ["By Löwdin's projections, Cu's d orbitals hold 9.70 electrons, and dxy + dx²−y² − (dxz + dyz)/2 − dz² is −0.03, with z along the axis of Vzz. These counts move charge from anions to cations, so they compare only between sites with like neighbours, and to about 0.03 electron. A positive imbalance makes Vzz more positive, but uneven p orbitals, which aren't counted, often outweigh it.", "At La, H1, H2 and H3, a coarser mesh of k-points may change the gradient by up to a quarter, or by 0.04 × 10²¹ V/m² where it is small.", "Where the asymmetry is near 1, Vzz's sign and axis say little."]}, "run_times": {"this_property": ["r²SCAN single point with electric field gradients, 2 runs (12 atoms): 8 s (728 k-points) and 22 s (1,536 k-points) on 16 vCPUs.", "r²SCAN single point (12 atoms, 728 k-points): 17 s on 16 vCPUs (Intel Xeon).", "Together these used 13 vCPU-minutes."]}}